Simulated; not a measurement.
{"formula": "La2RuCu2", "space_group": "C2/m", "property": "electric field gradients and quadrupole couplings", "method": {"name": "r²SCAN", "program": "dft", "known_error": "In our tests on 74 crystals, 83 quadrupole couplings of various elements lay typically 10% from the measured ones, and within 25% four times in five, though small ones can be far off."}, "notes": ["The gradients are for atoms at rest. Vzz is the tensor's principal value of largest size. A coupling is the size of eQVzz/h, for the isotope's tabulated quadrupole moment Q (Stone, IAEA, INDC(NDS)-0833, 2021). A site's number counts its element's sites in the structure's order."], "caution": "Some of these results are doubtful; see the notes after them.", "structure": {"cell": {"a": 10.881, "b": 4.046, "c": 11.648, "beta": 117.65}, "sites": [["La", "4i", 0.0711, 0, 0.3659], ["La", "4i", 0.2131, 0, 0.1249], ["Ru", "4i", 0.2772, 0, 0.7034], ["Cu", "4i", 0.3799, 0, 0.4142], ["Cu", "4i", 0.4885, 0, 0.1026]], "relaxed_in": "r²SCAN", "starting_structure": "a calculated one from the Alexandria database"}, "values": {"sites": {"La1": {"Vzz_1e21_V_per_m2": -5.29, "asymmetry": 0.49, "isotope": "139La", "quadrupole_coupling_size_MHz": 26.3, "highest_NQR_line_MHz": 5.5}, "La2": {"Vzz_1e21_V_per_m2": -6.21, "asymmetry": 0.52, "isotope": "139La", "quadrupole_coupling_size_MHz": 30.9, "highest_NQR_line_MHz": 6.44}, "Ru": {"Vzz_1e21_V_per_m2": -10.6, "asymmetry": 0.63, "isotope": "101Ru", "quadrupole_coupling_size_MHz": 118, "highest_NQR_line_MHz": 33.1}, "Cu1": {"Vzz_1e21_V_per_m2": 7.05, "asymmetry": 0.13, "Vzz_axis": "at 90° to its shortest bond (to Cu)", "isotope": "63Cu", "quadrupole_coupling_size_MHz": 37.5, "highest_NQR_line_MHz": 18.8}, "Cu2": {"Vzz_1e21_V_per_m2": -4.44, "asymmetry": 0.38, "Vzz_axis": "at 28° to its shortest bond (to Ru)", "isotope": "63Cu", "quadrupole_coupling_size_MHz": 23.6, "highest_NQR_line_MHz": 12.1}}}, "ground_state": {"method": "r²SCAN", "program": "dft", "energy_above_hull_meV_per_atom": 65, "magnetic_order": "none"}, "notes_on_the_results": {"notes": ["By Löwdin's projections, Cu1's d orbitals hold 9.70 electrons, and dxy + dx²−y² − (dxz + dyz)/2 − dz² is −0.01, with z along the axis of Vzz; Cu2's d orbitals hold 9.72 electrons, and dxy + dx²−y² − (dxz + dyz)/2 − dz² is +0.02, with z along the axis of Vzz. These counts move charge from anions to cations, so they compare only between sites with like neighbours, and to about 0.03 electron. A positive imbalance makes Vzz more positive, but uneven p orbitals, which aren't counted, often outweigh it.", "At La1, La2 and Ru, a coarser mesh of k-points may change the gradient by up to a quarter, or by 0.04 × 10²¹ V/m² where it is small."]}, "run_times": {"this_property": ["r²SCAN single point with electric field gradients, 2 runs (10 atoms): 43 s (960 k-points) and 58 s (1,920 k-points) on 16 vCPUs (AMD EPYC).", "r²SCAN single point (10 atoms, 450 k-points): 28 s on 16 vCPUs (AMD EPYC).", "Together these used 34 vCPU-minutes."]}}